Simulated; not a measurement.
{"formula": "C2H4N3O4PZn", "space_group": "Pca2_1", "property": "refractive index and optical absorption", "method": {"name": "r²SCAN+rVV10 by independent particles, moved to HSE06's gap, without excitons, local fields, phonons or spin–orbit coupling", "program": "dft", "known_error": "In our tests on 54 crystals with direct gaps over 1.2 eV, it missed the refractive index measured below the gap by 3% on average, while Abbe numbers were about a quarter too high, and absorption near the edge was often only half the measured."}, "notes": ["Local fields would lower the index and the absorption most for light polarised perpendicular to its layers. In our tests on four layered semiconductors, that index less the one within the layers was 0.2 to 0.6 too high, so a large birefringence may be half the real one, and a small one many times too small or of the wrong sign.", "The onsets share the error of HSE06's gap. In our tests on 19 crystals other than halides to which it gave over 6 eV, HSE06 missed the measured gap, mostly an edge of absorption, by 0.65 eV on average, and was usually too narrow.", "The remaining notes are on the crystal's structure and ground state.", "The gap in r²SCAN+rVV10 is typically 20 to 30% too narrow, by our tests."], "structure": {"cell": {"a": 8.467, "b": 8.387, "c": 8.796}, "sites": [["Zn", "4a", 0.1727, 0.1746, 0], ["C", "4a", 0.0707, 0.471, 0.1713], ["C", "4a", 0.1818, 0.6489, 0.0307], ["P", "4a", 0.0441, 0.0384, 0.2986], ["O", "4a", 0.0127, 0.1278, 0.8469], ["O", "4a", 0.1005, 0.8591, 0.7427], ["O", "4a", 0.1182, 0.1335, 0.426], ["O", "4a", 0.1567, 0.0164, 0.1621], ["N", "4a", 0.0898, 0.6288, 0.1555], ["N", "4a", 0.1473, 0.3982, 0.0609], ["N", "4a", 0.2187, 0.5114, 0.9703], ["H", "4a", 0.0032, 0.4138, 0.2597], ["H", "4a", 0.0465, 0.7176, 0.2256], ["H", "4a", 0.1913, 0.9246, 0.7022], ["H", "4a", 0.2173, 0.7633, 0.9873]], "relaxed_in": "r²SCAN+rVV10", "starting_structure": "a measured one from the Crystallography Open Database"}, "values": {"refractive_index_at_long_wavelengths": 1.63, "electronic_permittivity": 2.65, "refractive_index_at_589_nm": 1.64, "refractive_index_at_589_nm_by_polarisation": {"along a": 1.59, "along b": 1.7, "along c": 1.64}, "birefringence_at_long_wavelengths": 0.103, "birefringence_at_589_nm": 0.109, "abbe_number": 55, "onset_of_direct_absorption_at_1_per_μm_eV": 6.88, "onset_above_band_gap_eV": 0.05, "onset_of_direct_absorption_at_10_per_μm_eV": 6.94, "direct_absorption_at_589_nm_per_μm": 0, "efficiency_of_an_ideal_solar_cell_0.5_μm_thick_by_direct_absorption_percent": 0.0}, "ground_state": {"method": "r²SCAN+rVV10", "program": "dft", "energy_above_hull_meV_per_atom": 133, "magnetic_order": "none"}, "notes_on_the_results": {"notes": ["Every transition is moved up by 1.10 eV, which makes the least direct gap 6.83 eV, as in HSE06. That is also its band gap.", "The transition across r²SCAN+rVV10's least direct gap, at Γ, is forbidden or nearly so: its Kane energy 2|p|²/m is under 0.01 eV. The first transition at that point whose mean Kane energy is 1 eV or more lies 0.15 eV higher.", "The polarisations' onsets lie close together: their spread, from where one reaches 1 per μm to where all do, is 0.06 eV.", "Up to 14 eV, the mean ε₂, smoothed by 0.1 eV, has peaks of 2.8 at 7.6 eV and 2.8 at 8.4 eV."]}, "run_times": {"this_property": ["HSE06 single point with band energies (60 atoms, 3×3×3 k-mesh, bands at 7 k-points): 42 s on 32 vCPUs (AMD EPYC).", "r²SCAN+rVV10 single point with independent-particle optics (60 atoms, 36 k-points, 18-point k-mesh for the optics, 294 bands, k·p interpolation between the k-points): 58 s on 16 vCPUs (AMD EPYC).", "r²SCAN+rVV10 single point with independent-particle optics (60 atoms, 36 k-points, 1 k-point for the optics, 107 empty bands): 46 s on 16 vCPUs (AMD EPYC).", "Together these used 50 vCPU-minutes."]}}